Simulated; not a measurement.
{"formula": "CuAlS2", "space_group": "P-4m2", "property": "relaxed structure and formation energy", "method": {"name": "r²SCAN", "program": "dft", "known_error": "On compounds other than oxides and halides in our tests, it missed measured formation enthalpies by 0.06 eV per atom and volumes by 1.6% on average. Its competing phases and elements may have used any of our builds. Put on one zero, their energies agreed within 0.13 meV per atom in nine of ten, but about one magnetic run in fifty ended in another state."}, "notes": ["A learned potential took the relaxation's first steps, and DFT finished it. No distortion of lower symmetry was looked for, except any that an order of spins or orbitals brings, so the crystal may be unstable against one.", "The hull is built from a list of measured and predicted phases of these elements, in the same method. Most of those were relaxed by a learned potential and then loosely by DFT, which in a few left the potential's cell as it was.", "In our tests the cohesive energies of 22 transition metals missed by 0.4 eV per atom on average, and a compound carries its elements' errors in proportion.", "The formation energy is relative to fcc Cu, fcc Al and orthorhombic S₈.", "r²SCAN puts Cu's and Ag's filled d levels too high, so such a compound's gap is typically 0.6 to 1.1 eV too narrow, and can close."], "structure": {"cell": {"a": 3.709, "c": 5.326}, "sites": [["Cu", "1a", 0, 0, 0], ["Al", "1c", 0.5, 0.5, 0.5], ["S", "2g", 0, 0.5, 0.2529]], "relaxed_in": "r²SCAN", "before_relaxation": {"source": "a calculated one from the Open Quantum Materials Database", "space_group": "P-4m2", "cell": {"a": 3.729, "c": 5.324}, "sites": [["Cu", "1a", 0, 0, 0], ["Al", "1c", 0.5, 0.5, 0.5], ["S", "2g", 0, 0.5, 0.2536]]}}, "values": {"formation_energy_eV_per_atom": -0.958, "energy_above_hull_meV_per_atom": 13, "cohesive_energy_eV_per_atom": 4.31, "band_gap_eV": 1.96, "gap_is_direct": true, "least_direct_gap_eV": 1.96, "density_g_per_cm3": 3.5, "volume_Å3_per_atom": 18.32, "magnetic_order": "none", "dimensions_of_bonding": 3, "is_polar": false, "nearest_neighbours_Å": {"Al–S": 2.27, "Cu–S": 2.29}, "neighbours": {"Cu": "4 S at 2.29 Å [CuS₄ tetrahedron]", "Al": "4 S at 2.27 Å [AlS₄ tetrahedron]", "S": "2 Al at 2.27 Å and 2 Cu at 2.29 Å"}, "shortest_distances_of_other_pairs_Å": {"Cu–Cu": 3.71, "Al–Al": 3.71, "Cu–Al": 3.74}, "lowest_mixture_of_other_formulas": [{"formula": "CuAl5S8", "space_group": "F-43m", "share_of_atoms": 0.5, "formation_energy_eV_per_atom": -1.177, "structure_is_from": "the Materials Project"}, {"formula": "Cu2AlS3", "space_group": "Cc", "share_of_atoms": 0.429, "formation_energy_eV_per_atom": -0.747, "structure_is_from": "Alexandria"}, {"formula": "Cu", "share_of_atoms": 0.071}], "energy_above_that_mixture_meV_per_atom": -50}, "measured": ["Measured on CuAlS2 (chalcopyrite, I-42d): band gap 3.6 eV.", "Measured on CuAlS2 (I-42d): band gap 3.46 eV.", "Measured on CuAlS2 (chalcopyrite): band gap 3.5 eV (approximate).", "Measured on AlCuS2 (I-42d): band gap 3.49 eV (300 K, optical).", "Measured on CuAlS2 (chalcopyrite, I-42d): band gap 3.49 eV (300 K, direct, electroreflectance).", "Measured on CuAlS2 (chalcopyrite, I-42d): density 3.47 g/cm³.", "Measured on AlCuS2 (I-42d): volume 18.57 Å³/atom (diffraction).", "Measured on AlCuS2 (I-42d): volume 18.38 Å³/atom (diffraction)."], "notes_on_the_results": {"notes": ["Through its 4 S, Cu shares corners with 4 Cu (Cu–S–Cu 108°) and 8 Al. Through its 4 S, Al shares corners with 8 Cu and 4 Al (Al–S–Al 109°).", "The crystal lies 13 meV per atom above another structure of this formula, a measured one (COD 9009930) in space group I-42d. That structure has a formation energy of −0.971 eV per atom and 18.4 Å³ per atom, and is listed with 8 atoms in its primitive cell. On its own mesh of k-points, that structure's gap is 2.3 eV in r²SCAN.", "No moments survive from a start with parallel spins.", "The band gap is direct, at Γ."]}, "run_times": {"relaxation_and_ground_state": ["The learned potential PET-MAD, first guess at the structure, which DFT may not use (4 atoms): 9 s on 4 vCPUs (AMD EPYC).", "r²SCAN single point, 2 runs (4 atoms): 4 s (108 k-points, spin-polarised) and 5 s (490 k-points) on 4 vCPUs (AMD EPYC).", "r²SCAN relaxation (4 atoms, 108 k-points, 5 steps): 4 s on 4 vCPUs (AMD EPYC).", "r²SCAN single point with band energies, 2 runs (4 atoms, 108 k-points): 4 s (bands at 3 k-points) and 5 s (bands at 97 k-points) on 4 vCPUs (AMD EPYC).", "Together these used 2.1 vCPU-minutes."]}}